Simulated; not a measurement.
{"formula": "Cu2InGe", "space_group": "P2_1/m", "property": "optical response and colour of a metal", "method": {"name": "r²SCAN", "program": "dft", "known_error": "In our tests on 21 metals, its reflectance near 633 nm missed the measured one by 4 percentage points in the median, but by 19 to 28 in copper, TiN and AuAl₂, and in an earlier test by 38 in VN."}, "notes": ["The spectrum is that of independent particles, without local fields or spin–orbit coupling. The free electrons' damping isn't calculated, but taken as 0.1 eV. The transitions between bands are smeared by 0.1 eV, and their lifetimes, which would smooth peaks and dips, are left out.", "A reflectance is a flat surface's at normal incidence, and the colour is that of its mirror reflection in daylight. They and ε are means over polarisations. The film is free-standing and has that mean ε, and the sunlight is AM1.5G. The sphere is far smaller than the wavelength, and a value for a range is a mean over photon energy.", "r²SCAN puts the filled d bands of Cu too high, so any transitions from them begin too low, in a true metal by some tenths of an eV.", "The lowest plasmon is taken as the first energy at which ε₁ rises through zero with an ε₂ under 2, or under 5 if that zero is sharp. The strongest peak of energy loss can lie far higher. Over 8 eV ε₁ often grazes zero, so the plasmon can be many eV wide, and another zero could have counted. Its energy hasn't been tested against measurement."], "values": {"unscreened_plasma_energy_of_free_electrons_eV": 7.01, "least_unscreened_plasma_energy_over_polarisations_eV": 6.4, "polarisation_of_plasmon_and_onset": "in the direction in which the crystal conducts best", "lowest_plasmon_eV": 13.79, "interband_onset_eV": null, "reflectance_percent": {"450 nm": 69, "550 nm": 71, "633 nm": 71, "650 nm": 71}, "permittivity_at_633_nm": {"ε1": -16, "ε2": 24}, "interband_ε2": {"0.5 eV": 73, "0.75 eV": 47, "1 eV": 37, "1.25 eV": 38, "1.5 eV": 32, "2 eV": 23, "3 eV": 12, "5 eV": 5.7}, "plasmonic_quality_−ε1/ε2_at_633_nm": 0.65, "colour_CIELAB": {"L*": 87, "a*": -1, "b*": 1, "C*": 1}, "sunlight_absorbed_by_an_opaque_piece_percent": 25, "daylight_through_a_10_nm_film_percent": 17, "width_of_hyperbolic_range_eV": 0.0, "absorption_of_a_small_sphere_in_water_um2_per_um3": {"400 to 700 nm": 11, "700 to 1350 nm": 3.0}, "mean_interband_ε2_from_800_to_2500_nm": 43}, "structure": {"cell": {"a": 4.069, "b": 5.023, "c": 6.516, "beta": 96.67}, "sites": [["Cu", "4f", 0.2116, 0.0013, 0.2104], ["In", "2e", 0.2486, 0.25, 0.5884], ["Ge", "2e", 0.6903, 0.25, 0.1059]], "relaxed_in": "r²SCAN", "starting_structure": "a calculated one from the Alexandria database"}, "ground_state": {"method": "r²SCAN", "program": "dft", "energy_above_hull_meV_per_atom": 66, "magnetic_order": "none"}, "notes_on_the_results": {"notes": ["The free electrons' plasma energy is 7.01 eV (7.7 nearly perpendicular to the bc plane, 6.9 at 5° from c and 6.4 along b). The plasmon is given for light polarised in the direction in which the crystal conducts best. With the transitions between bands, the lowest plasmon lies at 13.79 eV, where that polarisation's ε₁ rises through zero and ε₂, with the free electrons' part, is 0.70.", "For light polarised in the direction in which the crystal conducts best, the ε₂ of the transitions between bands is already over 1 at 0.3 eV, the lowest energy that is looked at, so no onset is given. A clear window, in which it stays under 1 just above the plasmon, is looked for only where the plasmon lies under 5 eV.", "At 633 nm, by axis, ε is −25 + 23i at 25° from c, −12 + 21i at 18° from a and −9.7 + 28i along b. Depending on the polarisation, the reflectance runs from 66 to 78%, a contrast of 12 points.", "The absorption of a small sphere of it in water has no strong, clear peak between 0.5 and 5 eV, but rises to 91 μm² per μm³ by 5 eV. The sphere's plasmon needs ε₁ near −3.5 and a small ε₂."]}, "run_times": {"this_property": ["r²SCAN single point with independent-particle optics (8 atoms, 480 k-points, 240-point k-mesh for the optics, 108 bands, k·p interpolation between the k-points): 1.8 min on 4 vCPUs (AMD EPYC)."]}}